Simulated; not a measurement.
{"formula": "Bi2O2(SeO3)", "space_group": "Aem2", "property": "the electronic and static permittivities, Born charges and optical vibrations at Γ", "method": {"name": "the dielectric response, starting from the crystal as relaxed in r²SCAN", "program": "our DFT code", "run_in": "r²SCAN", "as_run": ["Our DFT code calculated the response to a field and the vibrations at Γ by perturbation theory in r²SCAN, for the relaxed crystal."], "by_quantity": ["birefringence: r²SCAN, of the electrons alone, at long wavelengths; in size", "refractive index: r²SCAN, of the electrons alone, at long wavelengths"], "in_general": "Perturbation theory gives the electronic permittivity and, except in most magnets, the Born charges. Where it can't take the ground state's functional, another stands in. Harmonic vibrations give the ions' part. Against measurements, r²SCAN's electronic permittivity was typically 5% off (HSE06's 2%), at worst 31% high or 66% low, and the top frequency 3%. Across 120 crystals, r²SCAN's static permittivity was typically 4% off below 20, and 21% above. Our DFT code gives the electrons' response and force constants. A repeat uses VASP. Our own scripts take slopes where runs give only forces or Berry phases, impose symmetry and sum rules, find the modes, and apply Gonze and Lee's formulas."}, "notes": ["Our DFT code calculated the response to a field and the vibrations at Γ by perturbation theory in r²SCAN, for the relaxed crystal."], "caution": "Some of these results are doubtful; see the notes after them.", "values": {"electronic_permittivity": 4.66, "static_permittivity": null, "refractive_index": 2.158, "birefringence": 0.134, "lowest_optical_vibration_at_Γ_in_cm⁻¹": 8, "highest_vibration_at_Γ_without_the_longitudinal_shift_in_cm⁻¹": 815, "highest_vibration_at_Γ_with_the_longitudinal_shift_in_cm⁻¹": 818}, "structure": {"cell": {"a": 11.482, "b": 16.387, "c": 5.506}, "sites": [["Bi", "4c", 0.1194, 0.25, 0], ["Bi", "4c", 0.3754, 0.25, 0.4637], ["Bi", "8d", 0.1092, 0.085, 0.4588], ["Se", "8d", 0.3572, 0.0873, 0.9522], ["O", "4a", 0, 0, 0.2474], ["O", "4c", 0.2032, 0.25, 0.3575], ["O", "8d", 0.0126, 0.1616, 0.1878], ["O", "8d", 0.2307, 0.0557, 0.0805], ["O", "8d", 0.2996, 0.1565, 0.7493], ["O", "8d", 0.4186, 0.1483, 0.1676]], "relaxed_in": "r²SCAN", "starting_structure": "a measured one from the Crystallography Open Database"}, "notes_on_the_results": {"notes": ["Electronic permittivity ε∞, with the ions held: 4.37 along a, 4.65 along b and 4.95 along c, with a mean of 4.66. Well below the gap and above the vibrations, the mean gives a refractive index of 2.158, and the birefringence is 0.134. Light that passes straight through the layers has indices of 2.157 and 2.225, which differ by 0.068.", "Born charges in e, as means over directions, with their range over an element's sites: Bi +3.95 to +4.58, Se +2.94, O −2.68 to −2.11.", "The static permittivity is too unsure to count as a result. A polar vibration, at 8 cm⁻¹, is too near zero to tell whether the crystal would distort, since for such a vibration a real frequency under 20 cm⁻¹ can't be told from an imaginary one. As calculated, the static permittivity would be 13.1 along a, 620 along b and 32.0 along c, with a mean of 222. The polar vibrations' mean frequency, weighted by what each adds and taken over inverse squares, is only roughly 8 cm⁻¹.", "Optical vibrations at Γ, without the longitudinal shift, run from 8 to 815 cm⁻¹, and number 93. The lowest one's kinetic energy is 63% Bi and 28% O, and the highest one's 90% O and 10% Se. With the field that a long polar wave brings, the highest frequency in any direction is 818 cm⁻¹."], "on_the_method": {"caveats": ["The static permittivity is too unsure to count as a result. A polar vibration, at 8 cm⁻¹, is too near zero to tell whether the crystal would distort, since for such a vibration a real frequency under 20 cm⁻¹ can't be told from an imaginary one."]}}, "run_times": {"this_calculation": ["Our DFT code, r²SCAN DFPT Γ-point phonons, permittivity and Born charges with their ground state (32 atoms, 16 k-points, further k-points of its own for the field's response): 2.7 min on 16 vCPUs (AMD EPYC).", "Our DFT code, r²SCAN DFPT Γ-point phonons with their ground state (32 atoms, 80 k-points): 5.3 min on 16 vCPUs (AMD EPYC).", "Together these used 2.1 vCPU-hours."]}}